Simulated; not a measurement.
{"series": "Core levels of the products of the adsorption of the hydrides of Ge, As, Se and Br on bare β-Ga₂O₃(010)", "what_changes": "the element", "about": "These values are gathered from the members' own records, and the series may have further members that aren't given here. A pair of members is compared in the methods that have both. The methods disagree on it if two put it in opposite orders, each by more than any stated margin, and it's otherwise too close to tell if one is within that margin. Signs are counted likewise. A percentage is null where the mean size is within the margin. Agreement between methods doesn't show that they're right.", "quantities": [{"quantity": "shift of the named atom's line from the free molecule's, in eV", "methods_and_checks": ["Plane-wave PAW DFT in VASP 6.6.1, as the difference of total energies with and without a core hole, corrected on a surface for the hole's periodic images. Each functional takes the same structure, which r²SCAN+rVV10 in our DFT code relaxed, mostly from a learned potential's proposal. Each element's binding energies are tied to one measured line, so the functionals' agreement on their size shows little, and it's their changes between members that test them. The runs have a frozen core, and on our test molecules r²SCAN's 2p shifts of Al, Si, P and S were on average 6 to 7% larger than all-electron PySCF's, by up to 0.6 eV, and some metals' were off by as large a share or more. A small shift whose initial- and final-state parts nearly cancel can be off by a larger one. A member with unlike atoms of an element gives the sort that its note names. Unless the quantity names an element, that atom can be of another element from one member to the next, as the one that binds comes first. Outside metals each face has its own zero, its vacuum level, so a change of binding energy between faces includes that of their potentials, and spectra wouldn't show it as it stands. Members can differ in their site and coverage, and their own records have the known errors."], "members": [{"member": "GeH4", "note": "3d5/2 of Ge in GeH3, bonded to 3 H, and to O of the surface; counted from free GeH4's Ge bonded to 4 H; its sort is unchecked against measurements", "r²SCAN": 0.14, "HSE06": 0.2, "PBEsol": 0.03}, {"member": "AsH3", "note": "3d5/2 of As in AsH2, bonded to 2 H, and to 2 Ga of the surface; counted from free AsH3's As bonded to 3 H; its sort is unchecked against measurements", "r²SCAN": -0.63, "HSE06": -0.57, "PBEsol": -0.62}, {"member": "HBr", "note": "3d5/2 of Br, bonded to 2 Ga of the surface; counted from free HBr's Br bonded to H; its sort is unchecked against measurements", "r²SCAN": -1.62, "HSE06": -1.59, "PBEsol": -1.63}], "agreement": {"margin": 0.1, "all methods": {"on_each_member's_sign": {"agree": 2, "disagree": 0, "too_close_to_tell": 1}, "on_each_pair's_order": {"agree": 3, "disagree": 0}}, "HSE06 against r²SCAN": {"on_each_member's_sign": {"agree": 3, "disagree": 0}, "on_each_pair's_order": {"agree": 3, "disagree": 0}, "mean_difference": 0.05, "mean_absolute_difference_as_percent_of_the_mean_size": 6.3, "mean_absolute_difference_in_changes_between_members_as_percent_of_their_mean_size": 1.7}, "PBEsol against r²SCAN": {"on_each_member's_sign": {"agree": 2, "disagree": 0, "too_close_to_tell": 1}, "on_each_pair's_order": {"agree": 3, "disagree": 0}, "mean_difference": -0.0367, "mean_absolute_difference_as_percent_of_the_mean_size": 5.4, "mean_absolute_difference_in_changes_between_members_as_percent_of_their_mean_size": 6.8}}}, {"quantity": "shift from the substrate's own line, of a surface atom that the species has changed, in eV", "methods_and_checks": ["Plane-wave PAW DFT in VASP 6.6.1, as the difference of total energies with and without a core hole, corrected on a surface for the hole's periodic images. Each functional takes the same structure, which r²SCAN+rVV10 in our DFT code relaxed, mostly from a learned potential's proposal. Each element's binding energies are tied to one measured line, so the functionals' agreement on their size shows little, and it's their changes between members that test them. The runs have a frozen core, and on our test molecules r²SCAN's 2p shifts of Al, Si, P and S were on average 6 to 7% larger than all-electron PySCF's, by up to 0.6 eV, and some metals' were off by as large a share or more. A small shift whose initial- and final-state parts nearly cancel can be off by a larger one. A member with unlike atoms of an element gives the sort that its note names. Unless the quantity names an element, that atom can be of another element from one member to the next, as the one that binds comes first. Outside metals each face has its own zero, its vacuum level, so a change of binding energy between faces includes that of their potentials, and spectra wouldn't show it as it stands. Members can differ in their site and coverage, and their own records have the known errors."], "members": [{"member": "GeH4", "note": "1s of surface O bonded to 2 Ga, and to Ge of the species; its sort is unchecked against measurements", "r²SCAN": 0.73, "HSE06": 0.73, "PBEsol": 0.71}, {"member": "AsH3", "note": "2p3/2 of surface Ga bonded to 3 O, and to As of the species; its sort is unchecked against measurements", "r²SCAN": -0.25, "HSE06": -0.29, "PBEsol": -0.18}, {"member": "HBr", "note": "2p3/2 of surface Ga bonded to 3 O, and to Br of the species; the mean of 1 at 0.15 and 1 at 0.91 in r²SCAN; its sort is unchecked against measurements", "r²SCAN": 0.53, "HSE06": 0.52, "PBEsol": 0.54}], "agreement": {"margin": 0.1, "all methods": {"on_each_member's_sign": {"agree": 3, "disagree": 0}, "on_each_pair's_order": {"agree": 3, "disagree": 0}}, "HSE06 against r²SCAN": {"on_each_member's_sign": {"agree": 3, "disagree": 0}, "on_each_pair's_order": {"agree": 3, "disagree": 0}, "mean_difference": -0.0167, "mean_absolute_difference_as_percent_of_the_mean_size": 3.3, "mean_absolute_difference_in_changes_between_members_as_percent_of_their_mean_size": 4.1}, "PBEsol against r²SCAN": {"on_each_member's_sign": {"agree": 3, "disagree": 0}, "on_each_pair's_order": {"agree": 3, "disagree": 0}, "mean_difference": 0.02, "mean_absolute_difference_as_percent_of_the_mean_size": 6.6, "mean_absolute_difference_in_changes_between_members_as_percent_of_their_mean_size": 9.2}}}]}